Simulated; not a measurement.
{"formula": "BaY2CoO5", "space_group": "Pnma", "property": "magnetic ground state among collinear orders", "method": {"name": "r²SCAN+U (U = 2.3 eV on Co)", "program": "dft", "known_error": "On oxides and halides with a U in our tests, it told rightly whether a magnet has a net moment or is an antiferromagnet in 158 of 184, missed measured ordered moments by 0.3 μB on average, and gave an order to 10 of 11 that really have none. Its competing phases and elements may have used one too. Put on one zero, their energies agreed within 0.13 meV per atom in nine of ten, but about one magnetic run in fifty ended in another state."}, "notes": ["The moments are spins alone, and a site's is that within a sphere whose radius is about 0.4 of its atom's shortest bond.", "A label such as O1 counts that element's sites, in the structure's order.", "In our tests on oxides, the gap in r²SCAN with a U missed measured ones by 0.5 eV on average, and was about as often too wide as too narrow."], "caution": "Some of these results are doubtful; see the notes after them.", "values": {"magnetic_order": "antiferromagnetic", "kind_of_order_is_decided_in_this_method": true, "net_moment_μB_per_formula_unit": 0.0, "site_moments_μB": {"Co": [2.5, -2.5], "O1": [0.06, -0.06], "O2": [0.05, -0.05], "O3": [0.05, -0.05]}, "list_of_orders": [{"order": "spins opposed in half of the Co–Co pairs at 5.14 Å, half at 5.45 Å and all at 7.08 Å", "energy_meV_per_magnetic_atom": -1.2}, {"order": "spins opposed in half of the Co–Co pairs at 5.14 Å, half at 5.45 Å and none at 7.08 Å", "energy_meV_per_magnetic_atom": -1.2}, {"order": "the ground state's order (spins opposed in none of the Co–Co pairs at 5.14 Å and all at 5.45 Å)", "energy_meV_per_magnetic_atom": -1.1}, {"order": "spins opposed in half of the Co–Co pairs at 5.14 Å and all at 5.45 Å", "energy_meV_per_magnetic_atom": -0.5}, {"order": "spins opposed in all of the Co–Co pairs at 5.14 Å and none at 5.45 Å", "energy_meV_per_magnetic_atom": -0.4}, {"order": "parallel spins", "energy_meV_per_magnetic_atom": 0}]}, "structure": {"cell": {"a": 12.286, "b": 5.719, "c": 7.079}, "sites": [["Ba", "4c", 0.0991, 0.25, 0.0786], ["Y", "4c", 0.2083, 0.25, 0.6205], ["Y", "4c", 0.4256, 0.25, 0.9005], ["Co", "4c", 0.3473, 0.25, 0.3069], ["O", "4c", 0.3981, 0.25, 0.5752], ["O", "8d", 0.0653, 0.5039, 0.6672], ["O", "8d", 0.2249, 0.0017, 0.3605]], "relaxed_in": "r²SCAN+U (U = 2.3 eV on Co)", "starting_structure": "a measured one from the Crystallography Open Database"}, "ground_state": {"method": "r²SCAN+U", "program": "dft", "energy_above_hull_meV_per_atom": 0}, "notes_on_the_results": {"notes": ["By their coarse meshes of k-points, the list's energies can be several meV off.", "Spins are parallel out to 5.14 Å, and opposed in all of the Co–Co pairs at 5.45 Å and in none at 5.72 Å. The spins form (100) layers 2.4 to 3.8 Å apart, two up and two down.", "This is the lowest state found from 14 collinear starts. The list's distances and energies, per Co, are from rougher runs with fewer k-points, on the structure relaxed from parallel spins. With the full k-points, and relaxed only where that promised a gain, this state lies 1.0 meV per Co below parallel spins. Relaxing this order promised next to no gain, so its structure is the one to which the parallel start relaxed. The order that is lowest in the list has no final run to set against this one, so the pattern of the opposed spins is in doubt. The list leaves out further states, from −0.2 up.", "The electrons with a U may settle in several states, and this is the lowest that a search found in this cell."]}}